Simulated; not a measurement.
{"formula": "MgSO4", "space_group": "Cmcm", "property": "infrared spectrum", "method": {"name": "r²SCAN, from the harmonic vibrations at Γ and the Born charges", "program": "dft", "known_error": "In our tests of r²SCAN on 200 measured infrared and Raman lines of 41 crystals, half of the frequencies were within 1.6% and nine in ten within 7%, soft ones worst, but no intensity was compared with a measurement."}, "notes": ["By symmetry, the optical modes are 5Ag + 4B1g + 2B2g + 4B3g, seen in Raman spectra alone; 5B1u + 6B2u + 4B3u, seen in infrared spectra alone; and 3Au, seen in neither.", "The lines are at their harmonic, transverse frequencies. Stability away from Γ wasn't calculated. Only some are described one by one, mostly the strongest. Intensities are areas, averaged over directions and for a mole of the formula as it's written. A relative one has the largest as 100, and is null where symmetry forbids the line. Brackets give the direction of the field that is absorbed. Only the main shares of the kinetic energy are given.", "The remaining notes are on the crystal's structure and ground state.", "The gap in r²SCAN is typically 20 to 30% too narrow, by our tests."], "caution": "Some of these results are doubtful; see the notes after them.", "values": {"infrared_active_lines": 15, "strongest_line_cm-1": 1036, "its_intensity_km_per_mol": 895, "total_intensity_km_per_mol": 3711, "highest_polar_longitudinal_frequency_cm-1": 1301, "lines": [{"frequency_cm-1": 155, "symmetry": "B3g", "relative_intensity": null, "raman_active": true, "kinetic_energy": "O 72%, S 28%", "motion": "shifts SO₄ groups"}, {"frequency_cm-1": 271, "symmetry": "B3u (∥ a)", "relative_intensity": 45, "raman_active": false, "kinetic_energy": "Mg 66%, O 33%", "motion": "stretches Mg–O"}, {"frequency_cm-1": 341, "symmetry": "B2u (∥ b)", "relative_intensity": 23, "raman_active": false, "kinetic_energy": "Mg 82%, O 18%", "motion": "stretches Mg–O"}, {"frequency_cm-1": 392, "symmetry": "B1u (∥ c)", "relative_intensity": 14, "raman_active": false, "kinetic_energy": "Mg 64%, O 36%", "motion": "stretches Mg–O"}, {"frequency_cm-1": 672, "symmetry": "B1u (∥ c)", "relative_intensity": 15, "raman_active": false, "kinetic_energy": "O 72%, S 24%", "motion": "bends SO₄ groups"}, {"frequency_cm-1": 1000, "symmetry": "B2u (∥ b)", "relative_intensity": 12, "raman_active": false, "kinetic_energy": "O 91%", "motion": "stretches S–O"}, {"frequency_cm-1": 1036, "symmetry": "B3u (∥ a)", "relative_intensity": 100, "raman_active": false, "kinetic_energy": "O 53%, S 46%", "motion": "stretches S–O antisymmetrically"}, {"frequency_cm-1": 1161, "symmetry": "B2u (∥ b)", "relative_intensity": 79, "raman_active": false, "kinetic_energy": "O 65%, S 34%", "motion": "stretches S–O antisymmetrically"}, {"frequency_cm-1": 1205, "symmetry": "B1u (∥ c)", "relative_intensity": 81, "raman_active": false, "kinetic_energy": "O 59%, S 41%", "motion": "stretches S–O antisymmetrically"}, {"frequency_cm-1": 1276, "symmetry": "B3g", "relative_intensity": null, "raman_active": true, "kinetic_energy": "O 56%, S 44%", "motion": "stretches S–O antisymmetrically"}], "all_absorbing_lines_cm-1": [159, 183, 249, 271, 341, 392, 422, 489, 602, 607, 672, 1000, 1036, 1161, 1205], "their_relative_intensities": [4, 3, 12, 45, 23, 14, 8, 8, 2, 7, 15, 12, 100, 79, 81]}, "structure": {"cell": {"a": 5.183, "b": 7.9, "c": 6.464}, "sites": [["Mg", "4a", 0, 0, 0], ["S", "4c", 0, 0.3509, 0.25], ["O", "8f", 0, 0.2492, 0.0622], ["O", "8g", 0.2346, 0.4622, 0.25]], "relaxed_in": "r²SCAN", "starting_structure": "a measured one from the Crystallography Open Database"}, "ground_state": {"method": "r²SCAN", "program": "dft", "energy_above_hull_meV_per_atom": 0, "magnetic_order": "none"}, "notes_on_the_results": {"notes": ["The second strongest line, at 1205 cm⁻¹, is 81% as strong as the strongest, so a small error could make them change places.", "The Born charges, as means over directions and each element's atoms, are 2.30 for Mg, 3.58 for S and −1.47 for O."]}, "run_times": {"this_property": ["r²SCAN DFPT Γ-point phonons, permittivity and Born charges with their ground state (12 atoms, 72 k-points): 85 s on 16 vCPUs (AMD EPYC)."]}}